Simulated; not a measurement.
{"formula": "NaCe2Ag3S6", "space_group": "C2/m", "property": "relaxed structure and formation energy", "method": {"name": "r²SCAN", "program": "dft", "known_error": "On compounds other than oxides and halides in our tests, it missed measured formation enthalpies by 0.06 eV per atom and volumes by 1.6% on average. Its competing phases and elements may have used any of our builds. Put on one zero, their energies agreed within 0.13 meV per atom in nine of ten, but about one magnetic run in fifty ended in another state."}, "notes": ["The hull is built from a list of measured and predicted phases of these elements, in the same method. Most of those were relaxed by a learned potential and then loosely by DFT, which in a few left the potential's cell as it was.", "In our tests the cohesive energies of 22 transition metals missed by 0.4 eV per atom on average, and a compound carries its elements' errors in proportion.", "A label such as Ag1 counts that element's sites, in the structure's order.", "The formation energy is relative to bcc Na, fcc Ag, fcc Ce and orthorhombic S₈.", "Our list of phases has no other structure of this formula, so none was compared.", "r²SCAN leaves the 4f electron of trivalent Ce at the Fermi level, which can make an insulator a metal. A partly filled 4f shell has several states in r²SCAN, and a calculation can end in one that is up to 0.1 eV per atom above the lowest.", "r²SCAN puts Cu's and Ag's filled d levels too high, so such a compound's gap is typically 0.6 to 1.1 eV too narrow, and can close."], "caution": "Some of these results are doubtful; see the notes after them.", "structure": {"cell": {"a": 16.037, "b": 4.146, "c": 7.96, "beta": 98.66}, "sites": [["Na", "2a", 0, 0, 0], ["Ag", "2c", 0, 0, 0.5], ["Ag", "4i", 0.3375, 0, 0.147], ["Ce", "4i", 0.342, 0, 0.6745], ["S", "4i", 0.1677, 0, 0.5591], ["S", "4i", 0.176, 0, 0.1054], ["S", "4i", 0.4941, 0, 0.2542]], "relaxed_in": "r²SCAN", "before_relaxation": {"source": "a calculated one from the Alexandria database", "space_group": "C2/m", "cell": {"a": 15.969, "b": 4.161, "c": 8.099, "beta": 98.49}, "sites": [["Na", "2a", 0, 0, 0], ["Ag", "2c", 0, 0, 0.5], ["Ag", "4i", 0.3392, 0, 0.1305], ["Ce", "4i", 0.3414, 0, 0.6725], ["S", "4i", 0.1676, 0, 0.5536], ["S", "4i", 0.1775, 0, 0.1098], ["S", "4i", 0.4932, 0, 0.2551]]}}, "values": {"formation_energy_eV_per_atom": -1.223, "energy_above_hull_meV_per_atom": 48, "cohesive_energy_eV_per_atom": 4.17, "band_gap_eV": 0.71, "gap_is_direct": false, "least_direct_gap_eV": 0.72, "density_g_per_cm3": 5.2, "volume_Å3_per_atom": 21.8, "magnetic_order": "none", "dimensions_of_bonding": 3, "is_polar": false, "nearest_neighbours_Å": {"Ag–S": 2.53, "Ce–S": 2.6, "Na–S": 2.82}, "neighbours": {"Na": "6 S (2 at 2.82 and 4 at 2.91 Å) [NaS₆ octahedron, angles 86 to 94°]", "Ag1": "6 S (2 at 2.66 and 4 at 2.84 Å) [AgS₆ octahedron, angles 86 to 94°]", "Ag2": "6 S (2 at 2.53 to 2.56 and 4 at 2.87 to 3.14 Å, the nearest two 168° apart) [AgS₆ octahedron, uneven bonds, angles 83 to 102°]", "Ce": "6 S at 2.60 to 2.81 Å [CeS₆ octahedron, angles 80 to 97°]", "S1": "3 Ag (1 at 2.66 and 2 at 3.14 Å) and 3 Ce (2 at 2.77 and 1 at 2.81 Å)", "S2": "3 Ag (1 at 2.56 and 2 at 2.87 Å), 2 Ce at 2.76 Å and 1 Na at 2.82 Å", "S3": "3 Ag (1 at 2.53 and 2 at 2.84 Å), 1 Ce at 2.60 Å and 2 Na at 2.91 Å"}, "shortest_distances_of_other_pairs_Å": {"Na–Ag": 3.66, "Ag–Ce": 3.7, "Na–Ce": 3.93, "Ag–Ag": 3.96}, "lowest_mixture_of_other_formulas": [{"formula": "Ag2S", "space_group": "Cmcm", "share_of_atoms": 0.375, "formation_energy_eV_per_atom": -0.125, "structure_is_from": "the Materials Project"}, {"formula": "Ce3S5", "space_group": "Pnma", "share_of_atoms": 0.25, "formation_energy_eV_per_atom": -2.314, "structure_is_by_analogy": true}, {"formula": "Na2CeS3", "space_group": "C2/m", "share_of_atoms": 0.25, "formation_energy_eV_per_atom": -1.796, "structure_is_by_analogy": true}, {"formula": "CeS3", "space_group": "P2_1/m", "share_of_atoms": 0.125, "formation_energy_eV_per_atom": -1.567, "structure_is_by_analogy": true}], "energy_above_that_mixture_meV_per_atom": 48}, "notes_on_the_results": {"notes": ["DFT reaches this structure both by itself and after a learned potential has taken the relaxation's first steps. No distortion of lower symmetry was looked for, except any that an order of spins or orbitals brings, so the crystal may be unstable against one.", "Through its 6 S, Na shares edges with 2 Na, 6 Ag and 4 Ce, and corners with 6 Ag. Through its 6 S, Ag1 shares edges with 2 Na, 6 Ag and 4 Ce, and corners with 4 Na and 2 Ce. Through its 6 S, Ag2 shares edges with 2 Na, 6 Ag and 4 Ce, and corners with 1 Na and 5 Ce. Through its 6 S, Ce shares edges with 2 Na, 6 Ag and 4 Ce, and corners with 6 Ag.", "No moments survive from a start with parallel spins.", "The band gap is indirect, from a point near k = (0.54, 0.04, 0.45) to Γ. The least direct gap lies at a point near k = (0.53, 0, 0.46). Here k is in the reciprocal axes of the conventional cell.", "Its Ce comes out tetravalent, with no moment, which is doubtful in a compound without N, O, F or Cl: in our tests Ce was trivalent in all 30 such compounds that had a gap and a measured structure, though most of their formulas ask for that. So the real crystal, if it exists, may have moments on Ce, and then a narrower gap or none, whatever the method's usual error."]}, "run_times": {"relaxation_and_ground_state": ["The learned potential PET-MAD, first guess at the structure, which DFT may not use (12 atoms): 9 s on 4 vCPUs (AMD EPYC).", "r²SCAN single point, 3 runs (12 atoms): from 19 s (36 k-points, spin-polarised) to 28 s (162 k-points) on 4 vCPUs (Intel Xeon), summing to 67 s.", "r²SCAN single point, 3 runs (12 atoms, 192 k-points): 10 to 16 s each on 16 vCPUs (Intel Xeon), summing to 41 s.", "r²SCAN relaxation, 2 runs (12 atoms, 80 k-points): 10 s (6 steps) and 16 s (7 steps) on 16 vCPUs.", "r²SCAN relaxation (12 atoms, 36 k-points, 4 steps): 16 s on 4 vCPUs (Intel Xeon).", "r²SCAN single point with band energies (12 atoms, 96 k-points, bands at 139 k-points): 22 s on 16 vCPUs (Intel Xeon).", "r²SCAN single point with band energies, 2 runs (12 atoms, 96 k-points): 25 s (bands at 20 k-points) and 29 s (bands at 33 k-points) on 4 vCPUs (Intel Xeon).", "Together these used 33 vCPU-minutes."]}}